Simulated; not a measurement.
{"formula": "NaBaP3O9", "space_group": "P2_12_12_1", "property": "spin–orbit splittings at the band edges", "method": {"name": "r²SCAN with spin–orbit coupling", "program": "dft", "known_error": "In our tests on 11 semiconductors with no atom heavier than tellurium, r²SCAN's split-off energies were typically 5% under the measured ones (in Carrier and Wei, arXiv:cond-mat/0403409), while its gaps are usually too narrow, and its spin splittings have had only one test against measurement (Sakano et al., arXiv:1205.3005)."}, "notes": ["The bands, and so the gap, were made self-consistent with spin–orbit coupling, with no atom moved.", "Coordinates of k are in the reciprocal axes of the conventional cell.", "The remaining notes are on the crystal's structure and ground state.", "The gap in r²SCAN is typically 20 to 30% too narrow, by our tests."], "values": {"r²SCAN_gap_without_the_coupling_eV": 6.32, "r²SCAN_gap_with_the_coupling_eV": 6.32, "valence_top_at": "near k = (0.42, 0.17, 0)", "conduction_bottom_at": "Γ", "valence_spin_splitting_meV": 1, "conduction_spin_splitting_meV": 0, "conduction_spin_splitting_coefficient_α_eV_Å": "under 0.05"}, "structure": {"cell": {"a": 5.773, "b": 11.09, "c": 12.32}, "sites": [["Na", "4a", 0.102, 0.0245, 0.3647], ["Ba", "4a", 0.0965, 0.3925, 0.4176], ["P", "4a", 0.09, 0.2996, 0.6854], ["P", "4a", 0.1022, 0.6512, 0.6438], ["P", "4a", 0.115, 0.9121, 0.6292], ["O", "4a", 0.0106, 0.0611, 0.9275], ["O", "4a", 0.0218, 0.999, 0.5481], ["O", "4a", 0.0846, 0.1805, 0.7593], ["O", "4a", 0.0816, 0.4028, 0.7766], ["O", "4a", 0.1062, 0.7785, 0.58], ["O", "4a", 0.1224, 0.8038, 0.8846], ["O", "4a", 0.1576, 0.062, 0.1807], ["O", "4a", 0.169, 0.3741, 0.1943], ["O", "4a", 0.1845, 0.6931, 0.1271]], "relaxed_in": "r²SCAN", "starting_structure": "a measured one from the Crystallography Open Database"}, "ground_state": {"method": "r²SCAN", "program": "dft", "energy_above_hull_meV_per_atom": 0, "magnetic_order": "none"}, "notes_on_the_results": {"notes": ["Without the coupling, neither edge is a threefold level that lies clear of the other bands, so no split-off energy is given.", "Spins at the valence edge: the band's two branches lie 1.3 meV apart. The edge lies 0.131 Å⁻¹ from the zone-boundary point k = (0.5, 0, 0), where time reversal makes them meet, and 3.1 meV higher than the band there. That is more than the splitting, so the edge has been moved by something else, and no linear coefficient describes it.", "Spins at the conduction edge: the band's two branches lie within 1 meV of each other. Near Γ they have no splitting that is linear in k, or one with a coefficient under 0.05 eV Å."]}, "run_times": {"this_property": ["r²SCAN+SOC single point with band energies (56 atoms, 12 k-points, with a search for the band edges over many further k-points): 5.5 min on 16 vCPUs (AMD EPYC)."]}}